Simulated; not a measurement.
{"formula": "YbCuGe", "space_group": "P6_3/mmc", "property": "orbital make-up of the electronic states", "method": {"name": "r²SCAN, with Löwdin's projections of the states", "program": "our DFT code", "known_error": "In our tests on 61 crystals, our DFT code and VASP agreed within 0.05 eV on a centre and 1 point on a share nine times in ten, but another choice of orbitals often changes a share by 10 to 60% of itself, and typically moves a centre by 0.1 eV, or by 0.3 for an early metal's d and 0.7 for a metal's p."}, "notes": ["Our DFT code projects the states on free atoms' orbitals, made orthogonal by Löwdin's method, and our own script averages over energy, so counts and shares are approximate.", "A shell's centre is the mean energy of the middle 80% of its filled states, over all its element's atoms, and its marks are the means around their 10% and 90% points. Its count includes its share of the bonds, so a formally empty shell has one too.", "Energies are from the Fermi level, and states are counted down to −12 eV, or −17 for Yb 5d, Ge 4s and Ge 4p. A shell may have gaps between its marks, so its centre is a mean and needn't be a level. Weight in a distant band can pull a mark far out, and the centre too.", "Densities of states are of both spins, and are converged to about 5%, except beside narrow peaks and in dips. Those at the Fermi level are averaged over about 0.1 eV, so beside a steep edge they take in its tail.", "The rest of the states lies in shells that aren't named, such as most elements' outer s, or in no orbital, as between the atoms. Most metals' empty p shells aren't projected on, so their neighbours' counts and shares take in part of that weight.", "The d shell of Yb is wide enough to take in part of the neighbours' states, so its weight in the filled states and at the Fermi level can be too high.", "These states are calculated without spin–orbit coupling, which would split Yb 4f.", "The remaining notes are on the crystal's structure and ground state.", "r²SCAN binds trivalent Yb too weakly, by about 0.6 eV for each Yb atom beyond its usual error, and divalent YbCl₂ by 0.4, in our tests against measurement. It also puts Yb's filled 4f levels too high, which narrows the gap of a compound of divalent Yb or closes it."], "caution": "The crystal's structure or ground state is in some doubt; see the notes after the results.", "values": {"filled_shells": {"Yb 5d": {"electrons_per_atom": 2.0, "centre_eV": -3.4, "lower_mark_eV": -8.8, "upper_mark_eV": -0.4}, "Yb 4f": {"electrons_per_atom": 13.6, "centre_eV": -0.73, "lower_mark_eV": -1.1, "upper_mark_eV": -0.3}, "Cu 3d": {"electrons_per_atom": 9.7, "centre_eV": -3.15, "lower_mark_eV": -3.9, "upper_mark_eV": -2.2}, "Ge 4s": {"electrons_per_atom": 1.3, "centre_eV": -8.61, "lower_mark_eV": -9.6, "upper_mark_eV": -4.4}, "Ge 4p": {"electrons_per_atom": 3.3, "centre_eV": -2.31, "lower_mark_eV": -4.6, "upper_mark_eV": -0.3}}, "states_at_the_fermi_level_per_eV_per_atom": 1.58, "mean_states_per_eV_per_atom_in_ranges_from_the_fermi_level": {"−1.5 to 0 eV": 3.56, "−0.3 to 0 eV": 1.78, "0 to 0.3 eV": 0.78, "0 to 1.5 eV": 0.39}, "shares_at_the_fermi_level_percent": {"Yb 4f": 69, "Ge 4p": 15, "Yb 5d": 10, "Cu 3d": 4, "the rest": 2}, "states_at_the_fermi_level_per_eV_per_atom_of_its_element": {"Yb 5d": 0.48, "Yb 4f": 3.25, "Cu 3d": 0.21, "Ge 4s": 0.013, "Ge 4p": 0.71}}, "structure": {"cell": {"a": 4.167, "c": 7.629}, "sites": [["Yb", "2a", 0, 0, 0], ["Cu", "2c", "1/3", "2/3", 0.25], ["Ge", "2d", "1/3", "2/3", 0.75]], "relaxed_in": "r²SCAN", "starting_structure": "a calculated one from the Materials Project"}, "ground_state": {"method": "r²SCAN", "program": "our DFT code", "energy_above_hull_meV_per_atom": 16, "magnetic_order": "antiferromagnetic", "kind_of_order_is_decided_in_this_method": false}, "notes_on_the_results": {"notes": ["Within 1.5 eV of the Fermi level the density of states, per eV and atom and averaged over about 0.1 eV, is highest (12.44) at −0.80 eV. It stays above half of that from −0.93 to −0.68 eV. Within 1.5 eV of the Fermi level it is lowest (0.086) at +0.80 eV.", "The remaining notes are on the crystal's structure and ground state.", "The crystal lies 16 meV per atom above another structure of this formula, one from Alexandria in space group Pnma.", "The magnetic order is undecided, since the lowest states are too close to rank with confidence. DFT often gives a metal weak moments that the real one lacks, so this one's may not be real.", "Spin–orbit coupling takes the ground state's density of states at the Fermi level from 1.58 to 2.43 per eV per atom. So large a change may come from a sharp peak, and is then unreliable.", "Spin–orbit coupling takes the ground state's largest spin moment from 0.37 to 0.23 μB."]}, "run_times": {"this_property": ["Our DFT code, r²SCAN single point with density of states (12 atoms, 225 k-points, 1,296-point k-mesh for the density of states, spin-polarised): 70 s on 16 vCPUs (AMD EPYC)."]}}